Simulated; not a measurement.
{"formula": "GaMo4Se8", "space_group": "R3m", "property": "magnetic ground state among collinear orders", "method": {"name": "r²SCAN", "program": "dft", "known_error": "On insulators without a U in our tests, it told rightly whether a magnet has a net moment or is an antiferromagnet in 124 of 135, missed measured ordered moments by 0.4 μB on average, and gave an order to 9 of 22 that really have none. Its competing phases and elements may have used one too. Put on one zero, their energies agreed within 0.13 meV per atom in nine of ten, but about one magnetic run in fifty ended in another state."}, "notes": ["The moments are spins alone, and a site's is that within a sphere whose radius is about 0.4 of its atom's shortest bond.", "A label such as Mo1 counts that element's sites, in the structure's order."], "caution": "Some of these results are doubtful; see the notes after them.", "values": {"magnetic_order": "ferromagnetic", "kind_of_order_is_decided_in_this_method": false, "net_moment_μB_per_formula_unit": 1.0, "magnetisation_T": 0.043, "site_moments_μB": {"Mo1": 0.19, "Mo2": 0.19}, "list_of_orders": [{"order": "parallel spins", "energy_meV_per_magnetic_atom": 0}, {"order": "spins opposed in 2/3 of the Mo2–Mo2 pairs at 4.34 Å and 1/3 of the Mo1–Mo2 pairs at 4.40 Å", "energy_meV_per_magnetic_atom": 0.8}, {"order": "spins opposed in none of the Mo2–Mo2 pairs at 4.34 Å and all of the Mo1–Mo2 pairs at 4.40 Å", "energy_meV_per_magnetic_atom": 1.0}]}, "structure": {"cell": {"a": 7.292, "c": 17.546}, "sites": [["Ga", "3a", 0, 0, 0], ["Mo", "3a", 0, 0, 0.4061], ["Mo", "9b", 0.1986, 0.8014, 0.2003], ["Se", "3a", 0, 0, 0.1377], ["Se", "3a", 0, 0, 0.6344], ["Se", "9b", 0.182, 0.818, 0.4577], ["Se", "9b", 0.1818, 0.8182, 0.957]], "relaxed_in": "r²SCAN", "starting_structure": "a measured one from the Crystallography Open Database"}, "measured": ["The measured magnetic order is ferromagnetic, with a cycloidal phase, down to 2 K, by magnetometry, on a polycrystal (Malta et al., Magnetochemistry, 2023).", "A real order can be non-collinear, or repeat over a longer distance than any of the few arrangements that are calculated."], "ground_state": {"method": "r²SCAN", "program": "dft", "energy_above_hull_meV_per_atom": 13}, "notes_on_the_results": {"notes": ["By their coarse meshes of k-points, the list's energies can be several meV off.", "The magnetic order is undecided, since the lowest states are too close to rank with confidence. One of them has opposed spins and no net moment, and the values are for another.", "This is the lowest state found from ten collinear starts. The list's distances and energies, per Mo, are from rougher runs with fewer k-points, on the structure relaxed from parallel spins. With the full k-points, and relaxed only where that promised a gain, the best other state lies 0.8 meV per Mo higher. The gap depends on the order: in r²SCAN and on the same k-points, another state, with opposed spins and no net moment, has a gap that is 0.09 eV wider. The list leaves out further states, from +1.1 up.", "In r²SCAN, a gap as narrow as this crystal's is often half the real one, or less."]}}